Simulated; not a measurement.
{"formula": "SrMg2N2", "space_group": "P-3m1", "property": "point defect", "of": {"defect": "interstitial Mg"}, "method": {"name": "r²SCAN supercell at one k-point, searched from several starting structures in PBEsol, corrected for its size, and set against HSE06's band edges", "program": "VASP 6.6.1, with our DFT code for the band edges and the permittivity, and pydefect 0.10.1 for the correction", "known_error": "This sort of defect wasn't checked systematically, but donors' levels deeper than 0.1 eV were 0.4 eV from measured ones on average, and anion vacancies' 0.6 eV; formation energies were 0.5 eV off for Schottky and Frenkel pairs, nearly all in halides, and a like calculation of neutral oxygen vacancies was 0.8 eV off."}, "notes": ["Charges from +2 to 0 were calculated, in a supercell of 60 atoms whose images lie 9.6 Å apart. There, at one mean-value k-point, away from Γ, VASP relaxed six defect structures with PBEsol, and then, with r²SCAN, the best at each charge that the defect held. A relaxation stops, often at its first step in the second functional, once it is predicted to gain under 4 meV more in the first or 8 meV in the second, and that gain is counted. One that runs out of steps may have up to 50 meV left. The size correction (after Kumagai and Oba) uses a static permittivity of 14.4 to 19.1 by axis.", "Aligned by the mean electrostatic potential, HSE06's valence-band top lies 0.55 eV below r²SCAN's, and its conduction-band bottom 0.06 eV below r²SCAN's, whose gap is 2.41 eV with the supercell's settings. Unless it is said below, a deep level stays put while those edges move, so its depth changes by that edge's shift.", "Only its likeliest places were calculated, so a lower one may have been missed. Only the nearest neighbours are listed, so longer bonds may be left out. HSE06 often makes so wide a gap too narrow, by a few tenths of an eV or, in the widest, by over 2 eV, so levels may lie further from one edge or both than is given, and one just inside the true gap may be missed. The edges' error also passes into the formation energies of charged states, and of those with a shallow or localised carrier.", "The remaining notes are on the crystal's structure and ground state.", "The gap in r²SCAN is typically 20 to 30% too narrow, by our tests."], "caution": "Some of these results are doubtful; see the notes after them.", "structure": {"cell": {"a": 3.612, "c": 6.346}, "sites": [["Sr", "1a", 0, 0, 0], ["Mg", "2d", "1/3", "2/3", 0.3694], ["N", "2d", "1/3", "2/3", 0.7195]], "relaxed_in": "r²SCAN", "starting_structure": "a calculated one from the Materials Project"}, "values": {"host_band_gap_eV": 2.91, "stable_charges": [2, 1, 0], "further_charges_may_be_stable": true, "transition_levels": [{"charges": "+2/+1", "above_valence_band_eV": 2.86, "below_conduction_band_eV": 0.05, "kind": "shallow donor"}, {"charges": "+1/0", "above_valence_band_eV": 2.9, "below_conduction_band_eV": 0.01, "kind": "shallow donor"}], "formation_energy_with_fermi_level_at_valence_band_top_eV": {"+2": -0.76, "+1": 2.1, "0": 5.0}, "formation_energy_with_fermi_level_in_mid_gap_eV": 2.15, "growth_for_these_energies": {"favours_the_defect": "most", "chemical_potentials_from_elements_at_0_K_eV": {"Mg": -0.48}, "in_equilibrium_with": ["solid Mg₃N₂ from the Materials Project", "solid Sr₂N from the Materials Project"]}, "opposite_growth": {"chemical_potentials_from_elements_at_0_K_eV": {"Mg": -0.9}, "in_equilibrium_with": ["N₂ gas at 1000 K and 1 bar", "solid Sr₂N from the Materials Project"], "adds_to_formation_energy_eV": 0.41}}, "ground_state": {"method": "r²SCAN", "program": "our DFT code", "energy_above_hull_meV_per_atom": 0, "magnetic_order": "none"}, "notes_on_the_results": {"notes": ["The level (+2/+1) is shallow: no deeper state of its electron was found by a search that began in PBEsol, and a hydrogen-like model with a calculated band mass of 0.24 free-electron masses binds it by roughly 0.052 eV. The level (+1/0) is shallow: no deeper state of its electron was found by a search that began in PBEsol, and a hydrogen-like model with a calculated band mass of 0.24 free-electron masses binds it by roughly 0.013 eV.", "At a charge of +2, it has 6 N at 2.36 Å and 6 Mg at 2.44 Å.", "From its element at 0 K, whatever else that would form, it costs 0.49 eV less.", "No run was made at a negative charge, since the search stops where PBEsol shows no level of the defect's own for more electrons, so such a state isn't ruled out.", "N₂ is taken as no richer than at 1000 K and 1 bar, and all else is at 0 K. With the Fermi level less than 0.38 eV above the valence-band top its energy is below zero, so it would form until it had pushed the Fermi level back."]}, "run_times": {"this_property": ["Our DFT code, r²SCAN single point (5 atoms, 196 k-points): 7 s on 4 vCPUs (Intel Xeon).", "Our DFT code, HSE06 single point with band energies (5 atoms, 196 k-points, bands at 3 k-points): 18 s on 16 vCPUs (AMD EPYC).", "Our DFT code, r²SCAN single point with band energies (5 atoms, 288 k-points, bands at 4 k-points): 7 s on 4 vCPUs (Intel Xeon).", "Our DFT code, r²SCAN DFPT Γ-point phonons, permittivity and Born charges with their ground state (5 atoms, 243 k-points, further k-points of its own for the field's response): 26 s on 4 vCPUs (AMD EPYC).", "pydefect, finite-size charge corrections, 5 runs: 2 to 3 s each on 4 vCPUs (AMD EPYC), summing to 13 s.", "Its runs, timed or not, include those on the perfect crystal, and any on an element, but not those behind its hull of competing phases."]}}